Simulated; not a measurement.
{"formula": "Sr2ZnO2Cl2", "space_group": "I4/mmm", "property": "relaxed structure and formation energy", "method": {"name": "r²SCAN", "program": "dft", "known_error": "On oxides and halides in our tests, it missed measured formation enthalpies by 0.07 eV per atom and volumes by 1% on average. Its competing phases and elements may have used any of our builds. Put on one zero, their energies agreed within 0.13 meV per atom in nine of ten, but about one magnetic run in fifty ended in another state."}, "notes": ["A learned potential took the relaxation's first steps, and DFT finished it. No distortion of lower symmetry was looked for, except any that an order of spins or orbitals brings, so the crystal may be unstable against one.", "The hull is built from a list of measured and predicted phases of these elements, in the same method. Most of those were relaxed by a learned potential and then loosely by DFT, which in a few left the potential's cell as it was.", "The formation energy is relative to fcc Sr (ferromagnetic in r²SCAN, unlike the real metal; the moments lower that metal by about 8 meV per Sr atom), hcp Zn, O₂ molecules and Cl₂ molecules.", "Our list of phases has no other structure of this formula, so none was compared.", "The gap of an oxide of Zn, Cd, In or tetravalent Sn in r²SCAN is often half the real one."], "values": {"formation_energy_eV_per_atom": -2.564, "energy_above_hull_meV_per_atom": 11, "cohesive_energy_eV_per_atom": 4.47, "band_gap_eV": 2.35, "gap_is_direct": false, "least_direct_gap_eV": 4.1, "density_g_per_cm3": 4.52, "volume_Å3_per_atom": 18.04, "magnetic_order": "none", "dimensions_of_bonding": 3, "is_polar": false, "nearest_neighbours_Å": {"Zn–O": 2.03, "Sr–O": 2.61, "Zn–Cl": 2.77}, "neighbours": {"Sr": "4 O at 2.61 Å and 5 Cl (4 at 3.09 and 1 at 3.24 Å)", "Zn": "4 O at 2.03 Å and 2 Cl at 2.77 Å [ZnO₄Cl₂ octahedron]", "O": "2 Zn at 2.03 Å (180° apart) and 4 Sr at 2.61 Å", "Cl": "1 Zn at 2.77 Å and 5 Sr (4 at 3.09 and 1 at 3.24 Å)"}, "shortest_distances_of_other_pairs_Å": {"Sr–Sr": 3.27, "Sr–Zn": 3.31}, "lowest_mixture_of_other_formulas": [{"formula": "Sr4OCl6", "space_group": "P6_3mc", "share_of_atoms": 0.524, "formation_energy_eV_per_atom": -2.928, "structure_is_from": "the Materials Project"}, {"formula": "SrZnO2", "space_group": "Pnma", "share_of_atoms": 0.381, "formation_energy_eV_per_atom": -2.323, "structure_is_from": "the Materials Project"}, {"formula": "ZnO", "space_group": "P6_3mc", "share_of_atoms": 0.095, "formation_energy_eV_per_atom": -1.636, "structure_is_from": "the Materials Project"}], "energy_above_that_mixture_meV_per_atom": 11}, "measured": ["Measured: band gap 3.66 eV (powder, 295 K, diffuse reflectance)."], "structure": {"cell": {"a": 4.062, "c": 15.306}, "sites": [["Sr", "4e", 0, 0, 0.3932], ["Zn", "2a", 0, 0, 0], ["O", "4c", 0, 0.5, 0], ["Cl", "4e", 0, 0, 0.1812]], "relaxed_in": "r²SCAN", "before_relaxation": {"source": "a calculated one, made by putting other elements into a structure from the Materials Project or the Crystallography Open Database and relaxing it with the learned potential PET-OMat", "space_group": "I4/mmm", "cell": {"a": 4.108, "c": 15.516}, "sites": [["Sr", "4e", 0, 0, 0.3934], ["Zn", "2a", 0, 0, 0], ["O", "4c", 0, 0.5, 0], ["Cl", "4e", 0, 0, 0.1811]]}}, "notes_on_the_results": {"notes": ["Through its 4 O and 5 Cl, Sr shares faces with 5 Sr and 4 Zn, edges with 4 Sr, and corners with 8 Sr and 1 Zn. Through its 4 O and 2 Cl, Zn shares faces with 8 Sr, and corners with 2 Sr and 4 Zn (Zn–O–Zn 180°).", "The relaxed crystal is itself among the listed phases, one from OQMD.", "No moments survive from a start with parallel spins.", "The band gap is indirect, from the zone-boundary point k = (0.5, 0.5, 0) to Γ. The least direct gap lies at the zone-boundary point k = (0.5, 0.5, 0.5). Here k is in the reciprocal axes of the conventional cell."]}, "run_times": {"relaxation_and_ground_state": ["The learned potential PET-MAD, first guess at the structure, which DFT may not use (7 atoms): 15 s on 4 vCPUs (AMD EPYC).", "r²SCAN single point, 2 runs (7 atoms): 8 s (400 k-points) and 11 s (64 k-points, spin-polarised) on 4 vCPUs (Intel Xeon).", "r²SCAN relaxation (7 atoms, 64 k-points, 5 steps): 10 s on 4 vCPUs (Intel Xeon).", "r²SCAN single point with band energies, 2 runs (7 atoms, 64 k-points): 8 s (bands at 10 k-points) and 11 s (bands at 54 k-points) on 4 vCPUs (Intel Xeon).", "Together these used 4.2 vCPU-minutes."]}}